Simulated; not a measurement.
{"title": "Si in place of Ga, by its depth in GaAs(001)-c(4×4)β", "sort": "surface segregation", "process": "epitaxy on GaAs from the vapour, or its doping, pretreatment or contamination", "equation": "Si (deep) + Ga (shallow) → Si (shallow) + Ga (deep)", "surface": "GaAs(001)-c(4×4)β: blocks of three As dimers on a whole layer of As. It is clean.", "series": [{"series": "surface segregation, as the dopant changes (its sublattice: cation sites; crystal: GaAs; face: (001)-c(4×4)β; cover: none)", "what_changes": "the dopant", "here": "Si"}, {"series": "surface segregation, as its sublattice changes (dopant: Si; crystal: GaAs; face: (001)-c(4×4)β; cover: none)", "what_changes": "its sublattice", "here": "cation sites"}, {"series": "surface segregation, as the crystal changes (dopant: Si; its sublattice: cation sites; face: (001)-c(4×4)β; cover: none)", "what_changes": "the crystal", "here": "GaAs"}, {"series": "surface segregation, as the face changes (dopant: Si; its sublattice: cation sites; crystal: GaAs; cover: none)", "what_changes": "the face", "here": "(001)-c(4×4)β"}, {"series": "surface segregation, as the strain changes (dopant: Si; its sublattice: cation sites; crystal: GaAs; face: (001)-c(4×4)β; cover: none)", "what_changes": "the strain", "here": "none"}], "method": {"slab": "The slab has 14 atomic layers, and was built at the bulk's r²SCAN+rVV10 lattice constants. Its lowest two layers are held, as is the underside's ending of H on three dangling bonds in four. The top's reconstruction and cover were chosen, and weren't tested against others. The dopant was relaxed from the lattice's sites, and from those with four neighbours in the lattice also with one bond stretched. No other form, such as an interstitial, was searched for. For this record DFT relaxed all but the 28 held atoms of the slab's 122 (Ga₄₇SiAs₆₂H₁₂), in a periodic cell of 11.30 by 11.30 Å at 90° (1.28 nm²) that is 32.5 Å high.", "dft": "Plane-wave PAW DFT in our DFT code, with a cutoff of 510 eV (around which the plane waves fade out), a 2×2 mesh of k-points shifted from Γ by 0.5 and 0.5 of a step, Gaussian smearing of 0.02 eV and a dipole correction. Structures were converged on r²SCAN+rVV10's own forces, to 0.03 eV/Å unless a doubt says otherwise, by our optimiser, in which a learned potential only chooses the next point. Each energy is then a single point with a search for lower electronic states, magnetic ones included. The values in HSE06-D3(BJ), rev-vdW-DF2 and RPBE are such single points on r²SCAN+rVV10's structures, and not those methods' own minima or saddles. RPBE has no dispersion term, so can put a state that dispersion binds, as it does a large adsorbed molecule, far too high.", "search": "Each slab was relaxed by DFT from the built lattice, with no search for rebuilt forms, so a lower form may exist.", "warnings": "The optimiser's points go through the program's interface for dynamics, which can warn of a trajectory's energy whenever the search jumps to an unrelated structure. A real change of electronic state at a given structure shows against its single point, and is then listed as a doubt."}, "known_errors": ["This sort of step missed our check against measurements. Against 6 measured segregation enthalpies on Si(001) and Ge(001), r²SCAN+rVV10 was off by 0.29 eV on average (53% of their mean size), and too low in 4. On the same structures the error was 0.30 eV (53%) in HSE06-D3(BJ), 0.26 eV (47%) in rev-vdW-DF2, 0.28 eV (51%) in RPBE. Of 9 differences over 0.3 eV between those cases, r²SCAN+rVV10 had the right sign in 8, and was off by 0.39 eV (72%) on average. The references are all one laboratory's, from growth that may not have reached equilibrium, and no compound was checked.", "On our structures, mostly of non-metals, VASP's single points repeated 133 of r²SCAN+rVV10's barriers to 0.008 eV on average (1% of their mean size), and 159 reaction energies to 0.012 eV (1%). A finer k-mesh moved such values by under 0.01 eV on average (under 1%), and by 0.17 eV at most.", "Segregation energies can depend more on the k-mesh than that average, where the dopant gives a carrier. A dopant can also give its carrier to the surface's own states, and its energy then needn't have levelled off by the deep reference's layer.", "Energies are electronic ones, extrapolated to no smearing, with no zero-point, thermal or entropy terms and no spin–orbit coupling. They hold for this slab and coverage, and the slab's size wasn't varied for this case."], "values": [{"quantity": "segregation energy to the third atomic layer", "definition": "The neutral slab's energy with the Si atom there, less that with it in the ninth atomic layer, so it's negative where the shallower site is favoured. There is one Si atom to 128 Å² of the face, so neither state is the dilute bulk's. Where a layer has several such sites, the lowest counts.", "eV": {"r²SCAN+rVV10": -0.82, "HSE06-D3(BJ)": -0.91, "rev-vdW-DF2": -0.67, "RPBE": -0.69}, "agreement": "The slab's 3 methods with dispersion agree on the sign, and span 0.24 eV, or 29% of r²SCAN+rVV10's value. RPBE, without dispersion, has the same sign as r²SCAN+rVV10."}, {"quantity": "segregation energy to the fifth atomic layer", "definition": "As for the value before, at this site.", "eV": {"r²SCAN+rVV10": -0.32, "HSE06-D3(BJ)": -0.37, "rev-vdW-DF2": -0.26, "RPBE": -0.26}, "agreement": "The slab's 3 methods with dispersion agree on the sign, and span 0.11 eV, or 34% of r²SCAN+rVV10's value. RPBE, without dispersion, has the same sign as r²SCAN+rVV10."}, {"quantity": "segregation energy to the seventh atomic layer", "definition": "As for the value before, at this site.", "eV": {"r²SCAN+rVV10": -0.17, "HSE06-D3(BJ)": -0.2, "rev-vdW-DF2": -0.11, "RPBE": -0.12}, "agreement": "The slab's 3 methods with dispersion agree on the sign, and span 0.09 eV, or 53% of r²SCAN+rVV10's value. RPBE, without dispersion, has the same sign as r²SCAN+rVV10."}], "notes": ["HSE06-D3(BJ)'s values are less sure, since the program warned of the state “Si in the ninth atomic layer” (gap may close).", "In HSE06-D3(BJ) the total moment of 3 of the states doesn't fit the number of electrons, since levels are partly filled over the k-points. A state with a gap may lie lower in that method."], "states": {"about": "All of these are r²SCAN+rVV10's, unless a key names another method. An atom's number is its place in the cell, and a bonded neighbour is any atom within about 1.3 times the sum of the covalent radii, which at a saddle can be a mere contact. Bader's charges are left out where their basins were doubtful, and on a slab with covalent bonds between like atoms, where their signs can mislead. Löwdin's are on another scale, and are too positive by the electrons that their orbitals miss, as their mean shows. Atoms' moments are Hirshfeld's. A slab's gap and edges are those of the whole thin slab at its k-points, surface states and underside included, so they aren't the material's own. Those points omit Γ, so they can overstate even the slab's gap, and serve only to compare states. The dipole is the whole cell's, and is positive where its positive end is on top.", "each": [{"state": "Si in the third atomic layer", "formula": "Ga₄₇SiAs₆₂H₁₂", "forms_relaxed_by_dft": 6, "bonded_neighbours_Å": {"Si15": "As13 2.37, As7 2.37, As23 2.37, As29 2.39"}, "loewdin_charges_e": {"Si15": 0.35, "mean of all atoms": 0.03}, "gap_eV": {"r²SCAN+rVV10": 0.0, "HSE06-D3(BJ)": 0.0}, "dipole_e_Å": -0.5, "positions_Å": "As7 3.90 1.33 23.99; As13 1.38 -1.19 24.00; Si15 2.75 -0.04 22.45; As23 1.38 1.33 21.07; As29 4.11 -1.39 21.02"}, {"state": "Si in the fifth atomic layer", "formula": "Ga₄₇SiAs₆₂H₁₂", "forms_relaxed_by_dft": 6, "bonded_neighbours_Å": {"Si33": "As23 2.36, As41 2.40, As39 2.40, As25 2.40"}, "loewdin_charges_e": {"Si33": 0.37, "mean of all atoms": 0.03}, "gap_eV": {"r²SCAN+rVV10": 0.0, "HSE06-D3(BJ)": 0.0}, "dipole_e_Å": -0.69, "positions_Å": "As23 1.39 1.39 21.01; As25 4.13 4.13 21.19; Si33 2.79 2.78 19.71; As39 4.17 1.42 18.31; As41 1.42 4.17 18.32"}, {"state": "Si in the seventh atomic layer", "formula": "Ga₄₇SiAs₆₂H₁₂", "forms_relaxed_by_dft": 6, "bonded_neighbours_Å": {"Si50": "As39 2.38, As42 2.38, As56 2.39, As57 2.39"}, "loewdin_charges_e": {"Si50": 0.37, "mean of all atoms": 0.03}, "gap_eV": {"r²SCAN+rVV10": 0.0, "HSE06-D3(BJ)": 0.0}, "dipole_e_Å": -0.89, "positions_Å": "As39 4.23 1.42 18.25; As42 6.95 4.12 18.26; Si50 5.60 2.77 16.85; As56 6.98 1.39 15.47; As57 4.21 4.16 15.47"}, {"state": "Si in the ninth atomic layer", "formula": "Ga₄₇SiAs₆₂H₁₂", "forms_relaxed_by_dft": 6, "bonded_neighbours_Å": {"Si68": "As57 2.38, As74 2.39, As60 2.39, As75 2.40"}, "loewdin_charges_e": {"Si68": 0.36, "mean of all atoms": 0.03}, "moments_muB": {"cell": 0.93}, "gap_eV": {"r²SCAN+rVV10": 0.04, "HSE06-D3(BJ)": 0.09}, "dipole_e_Å": -0.88, "positions_Å": "As57 4.21 4.22 15.41; As60 6.98 6.97 15.44; Si68 5.59 5.60 14.05; As74 6.97 4.20 12.69; As75 4.22 6.98 12.65"}]}, "run_times": ["r²SCAN+rVV10 relaxation in our DFT code, with the learned potential PET-MAD choosing the steps, 24 runs (122 atoms): 587 to 1,513 s each on 32 vCPUs (AMD EPYC 9755).", "r²SCAN+rVV10 single point in our DFT code, with a search for lower electronic states, 24 runs (122 atoms): 392 to 925 s each on 32 vCPUs (AMD EPYC 9755, Intel Xeon).", "rev-vdW-DF2 single point in our DFT code, with a search for lower electronic states, 4 runs (122 atoms): 205 to 276 s each on 32 vCPUs (AMD EPYC, AMD EPYC 9755, Intel Xeon).", "RPBE single point in our DFT code, with a search for lower electronic states, 4 runs (122 atoms): 158 to 454 s each on 32 vCPUs (AMD EPYC 9755, Intel Xeon).", "HSE06-D3(BJ) single point in our DFT code, with a search for lower electronic states, 4 runs (122 atoms): 878 to 2,547 s each on 60 vCPUs (AMD EPYC, Intel Xeon)."]}